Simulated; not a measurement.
{"formula": "KNiGa2(PO4)3·2H2O", "space_group": "C2/c", "property": "surface energy and band edges", "of": {"face": "(1 1 0)", "termination": "O, with H at 0.15 Å, half a plane of O at 0.26 Å and P at 0.93 Å beneath it as cut"}, "method": {"name": "r²SCAN+U (U = 2.4 eV on Ni) on a slab, with HSE06 for the band edges that are marked so", "program": "dft", "known_error": "Magnets with a gap are untested, and on ten faces of other crystals ionisation energies were on average 0.8 eV too low in r²SCAN and 0.4 eV off in HSE06, and up to 1.7 and 1.1 too low. No slab in those tests had a U."}, "notes": ["The slab was started in the crystal's magnetic order, and no other was tried at the face.", "The band edges are the crystal's own, and leave out the face's states in the gap.", "The moments are sizes, for each element's outermost atoms, however deep those lie. Each is within a sphere whose radius is about 0.4 of its atom's shortest bond, so a change in that bond at the face changes the value by that alone.", "The cut isn't flat, but goes round some atoms.", "With a U, the d or f electrons at a face may have several states, and no other was sought.", "The slab is bare and stoichiometric. A learned potential (PET-OMat) chose its cut and starting positions, from which r²SCAN+U relaxed it, with its middle held. A reconstruction may have been missed.", "The remaining notes are on the crystal's structure and ground state.", "In our tests on oxides of divalent Mn or Ni, the gap in r²SCAN with a U was mostly too narrow, by up to 1.8 eV.", "r²SCAN+U can choose the wrong magnetic order, or give one to a crystal that really has none."], "caution": "Some of these results are doubtful; see the notes after them.", "values": {"surface_energy_J_per_m2": 0.75, "ionisation_energy_eV": 7.75, "electron_affinity_eV": 3.08, "ionisation_energy_hse06_eV": 8.55, "electron_affinity_hse06_eV": 2.58, "gap_at_face_eV": 2.49, "filled_surface_states_above_valence_top_eV": 1.04, "empty_surface_states_below_conduction_bottom_eV": 1.14, "tensile_surface_stress_averaged_over_directions_N_per_m": 1.2, "outer_atoms_move_out_from_slab_middle_A": {"O": 0.47}, "moment_within_spheres_of_topmost_atoms_μB": {"Ni": 1.68}, "their_moment_within_spheres_in_the_crystal_μB": {"Ni": 1.73}}, "structure": {"cell": {"a": 13.237, "b": 10.138, "c": 8.839, "beta": 107.56}, "sites": [["K", "4e", 0, 0.1356, 0.25], ["Ni", "4e", 0, 0.7748, 0.25], ["Ga", "8f", 0.172, 0.4248, 0.5687], ["H", "8f", 0.1403, 0.2763, 0.0462], ["H", "8f", 0.1436, 0.128, 0.9975], ["P", "4e", 0, 0.5014, 0.25], ["P", "8f", 0.2095, 0.1265, 0.6806], ["O", "8f", 0.0576, 0.4086, 0.3852], ["O", "8f", 0.0737, 0.4007, 0.7004], ["O", "8f", 0.099, 0.1005, 0.6905], ["O", "8f", 0.0966, 0.2037, 0.9878], ["O", "8f", 0.2049, 0.4098, 0.1606], ["O", "8f", 0.2243, 0.0426, 0.5433], ["O", "8f", 0.2372, 0.2716, 0.6591]], "relaxed_in": "r²SCAN+U (U = 2.4 eV on Ni)", "starting_structure": "a measured one from the Crystallography Open Database", "slab": {"atoms": 150, "thickness_A": 23.7, "surface_cell": {"a": 8.34, "b": 8.84, "gamma": 103.9}}}, "ground_state": {"method": "r²SCAN+U", "program": "dft", "energy_above_hull_meV_per_atom": 0, "magnetic_order": "ferromagnetic", "kind_of_order_is_decided_in_this_method": false}, "notes_on_the_results": {"notes": ["Relaxing moves O atoms by up to 1.4 Å, so the values are of a face that has rearranged, and may no longer end as it was cut.", "The cut breaks 5.6 K–O (2.85 to 3.43 Å), 2.8 Ga–O (1.84 Å) and 2.8 Ni–O (2.00 Å) bonds per nm², besides 2.8 H···O (2.01 Å) hydrogen bonds, for the two new faces together.", "The remaining notes are on the crystal's structure and ground state.", "The magnetic order is undecided, since the lowest states are too close to rank with confidence.", "The gap depends on the order: in r²SCAN+U and on the same k-points, another state, with opposed spins and no net moment, has a gap that is 0.06 eV wider."]}, "run_times": {"this_property": ["The learned potential PET-OMat, first guess at the structure, which DFT may not use (50 atoms): 13 s on 4 vCPUs (Intel Xeon).", "The learned potential PET-OMat, screening and relaxations of candidate slabs, 6 runs: from 8 s (at most 96 atoms) to 26 min (at most 200 atoms, 14 faces) on 16 vCPUs, summing to 45 min.", "r²SCAN+U relaxation in a fixed cell, 8 runs (4 k-points, spin-polarised, cell with vacuum): from 57 s (100 atoms, 9 steps) to 5.5 min (150 atoms, 8 steps) on 16 vCPUs, summing to 21 min.", "r²SCAN+U single point, 14 runs (spin-polarised): from 13 s (50 atoms, 3×3×3 k-mesh) to 2.3 min (150 atoms, 9 k-points, cell with vacuum) on 16 vCPUs, summing to 17 min.", "r²SCAN+U single point with band energies, 5 runs (spin-polarised): from 15 s (50 atoms, 12 k-points, bands at 1 k-point) to 8.0 min (150 atoms, 4 k-points, bands at 14 k-points, cell with vacuum) on 16 vCPUs (Intel Xeon), summing to 28 min.", "HSE06 single point with band energies (50 atoms, 12 k-points, bands at 1 k-point, spin-polarised): 96 s on 16 vCPUs (Intel Xeon).", "HSE06 single point, 3 runs (100 atoms, 4 k-points, spin-polarised, cell with vacuum): 5.2 to 12 min each on 16 vCPUs (Intel Xeon), summing to 22 min.", "Together these used 36 vCPU-hours.", "These runs were for 4 cuts of its faces together."]}}